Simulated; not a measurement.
{"formula": "La4MgSn12", "space_group": "Im-3m", "property": "Mössbauer parameters", "of": {"nucleus": "119Sn"}, "method": {"name": "r²SCAN", "program": "dft", "known_error": "In our tests its isomer shifts missed 27 measured ones by 0.12 mm/s on average, and its splittings were typically a quarter off, and too large for tin(II)."}, "notes": ["The parameters are for atoms at rest. Velocities are for the γ ray of 23.87 keV. The splitting has the sign of eQVzz, for the excited level's tabulated quadrupole moment Q of −132 mb (Stone, IAEA, INDC(NDS)-0833, 2021). A site's number counts its element's sites in the structure's order.", "The isomer shift is against CaSnO₃ or SnO₂, from the density at the nucleus by a straight line that is fitted to the measured shifts of 27 sites. How well it ranks similar crystals hasn't been tested.", "Spin–orbit coupling is left out, which can move the gradients at and beside Sn. In our tests it moved some heavy elements' by next to nothing, and Bi's in Bi₂Se₃ by over half.", "The remaining notes are on the crystal's structure and ground state.", "r²SCAN puts grey tin, the reference for Sn, about 0.1 eV per atom too far below white tin, the metal (against the real difference in Mehl et al., arXiv:2010.07168). So a metal's formation energy can be about 0.1 eV too high for each Sn atom, as our fit to measured intermetallics also finds, with a wide scatter. That changes its energy above the hull only where elemental Sn is a competing phase."], "values": {"sites": {"Sn1": {"isomer_shift_mm_per_s": 2.46, "quadrupole_splitting_mm_per_s": -1.25, "Vzz_1e21_V_per_m2": 15.1, "asymmetry": 0, "Vzz_axis": "along ⟨100⟩"}, "Sn2": {"isomer_shift_mm_per_s": 2.32, "quadrupole_splitting_mm_per_s": -0.18, "Vzz_1e21_V_per_m2": 2.21, "asymmetry": 0, "Vzz_axis": "along ⟨100⟩ (towards a neighbouring Mg)"}}, "mean_isomer_shift_mm_per_s": 2.39}, "structure": {"cell": {"a": 9.782}, "sites": [["La", "8c", 0.25, 0.25, 0.25], ["Mg", "2a", 0, 0, 0], ["Sn", "12d", 0.25, 0, 0.5], ["Sn", "12e", 0.292, 0, 0]], "relaxed_in": "r²SCAN", "starting_structure": "a calculated one from the Alexandria database"}, "ground_state": {"method": "r²SCAN", "program": "dft", "energy_above_hull_meV_per_atom": 52, "magnetic_order": "none"}, "notes_on_the_results": {"notes": ["At Sn2, a coarser mesh of k-points changes the quadrupole splitting by 0.02 mm/s.", "By Löwdin's projections, Sn1's valence shell holds 1.53 s and 2.50 p electrons, of which the p orbital along the axis of Vzz holds 0.72 electrons, and the two across it 0.89 each on average; Sn2's valence shell holds 1.53 s and 2.76 p electrons, of which the p orbital along the axis of Vzz holds 0.94 electrons, and the two across it 0.91 each on average. These counts move charge from anions to cations, so they compare only between sites with like neighbours, and to about 0.03 electron. In our tests an imbalance of under 0.2 electron followed the gradient poorly. In a few test crystals an s electron was worth about +3.6 mm/s of shift, and a p electron −0.4."]}, "run_times": {"this_property": ["r²SCAN single point with electric field gradients (17 atoms, 8×8×8 k-mesh): 18 s on 16 vCPUs (Intel Xeon).", "r²SCAN single point with electric field gradients (17 atoms, 6×6×6 k-mesh): 40 s on 4 vCPUs (Intel Xeon).", "r²SCAN single point (17 atoms, 6×6×6 k-mesh): 60 s on 4 vCPUs (Intel Xeon).", "Together these used 11 vCPU-minutes."]}}